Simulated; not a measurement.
{"material": "amorphous Ca₀.₉Hf₀.₁O₁.₁ on monolayer WS₂", "family": "amorphous insulators on monolayer channels", "design": {"channel": "WS2", "host": "Ca", "guest": "Hf", "share": 0.1, "nitrogen": 0}, "what": "one periodic stack of partly crystallised Ca₀.₉Hf₀.₁O₁.₁ and monolayer WS₂, with two interfaces", "formula": "Ca52Hf6W12H8O68S24", "method": "A stack is periodic, with one perfect trigonal prismatic sheet of 12 formula units between the two faces of a film of the insulator. The film was melted and quenched alone by the learned potential PET-MAD, with every mass set to 25 u, and four hydrogens on each face, which extra anions balance (two H₂O in an oxide). Restraints kept it within 21 Å, the anions apart, and each hydrogen on an anion near its face. That potential, with D3's dispersion, laid the sheet on the film and set the stack's height. Then r²SCAN+rVV10 relaxed its atoms for up to about eight steps at Γ, and r²SCAN at one other k-point lined up the sheet and the film's middle by the potentials at their atoms. The insulator's edges are medians over 6 cells of the glass alone, which PET-MAD quenched and r²SCAN relaxed. They are from PBE0 with 1/ε∞ of exact exchange, in one snapshot of PET-MAD's zero-point and 300 K vibrations. The sheet is cut from the 2H crystal, as r²SCAN+rVV10 relaxes that. Its edges are the free sheet's in HSE06, each moved as spin–orbit coupling moves r²SCAN's. The code is our DFT code, but for the crystal, the spin–orbit shifts and the glass's ε∞, which are VASP's.", "check_against_measurements": {"summary": "This method failed its check, against 20 barriers for holes by photoemission on MoS₂ and WS₂ of one or more layers. A change of insulator was 1.31 eV off (root mean square), where 0.5 was allowed and predicting no change gives 1.28. The values were 1.0 eV off, and the worst, one each of TiO₂ and ZnO, 2.5 eV. Three changes of channel on silica were 0.95 eV off, against 0.57. Six conduction edges by internal photoemission were from 0.4 eV too low to 1.4 eV too high. These figures are from before hydrogen was tethered to the anions in the melt. The channel's gap, which the barrier for electrons subtracts, is unchecked, as are the density, the permittivity and the bonds.", "properties": {}}, "caveats": ["The barriers rest on the dipoles of the film's faces, which the potential and the assumed amount of hydrogen set, and the standard errors leave that out. The potential feels no long-range field, and nothing keeps a film unpolarised. So a stack's barriers are for the film's middle, between faces whose own can differ by 2 eV. An insulator that is grown on a sheet may meet it quite differently, and its screening of the sheet's gap isn't included.", "A stack has a gap if r²SCAN gives it over 0.3 eV at its one k-point. The others are averaged in, and the mean is unsound if they are the majority.", "By our own rule, a cell is partly crystallised if its cations' strongest Bragg peak is over half a perfect crystal's. Glassy ones have 0.15 to 0.4 of it, and some lie between.", "The hybrid's gaps of these glasses can miss those of real films by about 2 eV either way. Silica's is 9.9 eV against a measured 8.9 (Afanas'ev and Stesmans, 2000).", "The quick quench leaves defects in some films, such as molecules of water, or silicon with under four anions."], "caution": "Some of these results are doubtful; see the notes after them.", "this_stack": {"electron_barrier_ev": 2.283, "hole_barrier_ev": 0.543, "r2scan_gap_at_one_k_point_ev": 0.996}, "mean_of_all_stacks": {"electron_barrier_ev": 2.823, "hole_barrier_ev": 0.002, "percent_with_a_gap": 93.75}, "partly_crystallised": true, "strongest_bragg_peak_of_the_cations": 0.751, "closest_pair_across_without_hydrogen": {"atoms": "S–O", "angstrom": 2.66}, "hydrogens_on_no_anion": 0, "oxygens_with_two_or_more_hydrogens": 0, "quench_ps": 15.3, "structure_from_learned_potential": {"lattice_angstrom": [[10.97, 0.0, 0.0], [-5.485, 9.5, 0.0], [0.0, 0.0, 26.205]], "sites_fractional": [["W", 0.2018, 0.6726, 0.0634], ["S", 0.8683, 0.3392, 0.0043], ["S", 0.8754, 0.3431, 0.1219], ["W", 0.3689, 0.0059, 0.0636], ["S", 0.0347, 0.6731, 0.0042], ["S", 0.0362, 0.6737, 0.1237], ["W", 0.203, 0.1744, 0.064], ["S", 0.868, 0.8399, 0.0053], ["S", 0.8681, 0.8388, 0.124], ["W", 0.3695, 0.5068, 0.0643], ["S", 0.0354, 0.1721, 0.0042], ["S", 0.0379, 0.1757, 0.1243], ["W", 0.5365, 0.8394, 0.065], ["S", 0.2035, 0.5067, 0.0036], ["S", 0.2024, 0.5076, 0.1236], ["W", 0.5351, 0.3398, 0.0647], ["S", 0.2017, 0.0063, 0.0043], ["S", 0.2043, 0.0076, 0.1227], ["W", 0.7013, 0.6726, 0.0649], ["S", 0.3704, 0.3404, 0.0046], ["S", 0.3688, 0.3404, 0.1241], ["W", 0.8708, 0.0077, 0.0654], ["S", 0.5365, 0.6739, 0.0051], ["S", 0.5353, 0.6728, 0.1246], ["W", 0.7033, 0.174, 0.0652], ["S", 0.3707, 0.8398, 0.0044], ["S", 0.3687, 0.8392, 0.1223], ["W", 0.8695, 0.5072, 0.0641], ["S", 0.5368, 0.1729, 0.0055], ["S", 0.5332, 0.1719, 0.1239], ["W", 0.0354, 0.8395, 0.0643], ["S", 0.702, 0.5071, 0.0052], ["S", 0.7024, 0.5054, 0.1243], ["W", 0.0381, 0.34, 0.0631], ["S", 0.7044, 0.0074, 0.0072], ["S", 0.7026, 0.0075, 0.1253], ["O", 0.7746, 0.3522, 0.4168], ["Ca", 0.7639, 0.2368, 0.6478], ["O", 0.4985, 0.0796, 0.6981], ["Ca", 0.8542, 0.4677, 0.5612], ["O", 0.5715, 0.8353, 0.2683], ["O", 0.7403, 0.2908, 0.2218], ["Ca", 0.3033, 0.9912, 0.7644], ["O", 0.7698, 0.2099, 0.5325], ["Ca", 0.9647, 0.7012, 0.452], ["Ca", 0.8811, 0.1076, 0.3574], ["O", 0.0787, 0.9068, 0.5101], ["Ca", 0.7425, 0.567, 0.6611], ["Ca", 0.5392, 0.4513, 0.8583], ["O", 0.3009, 0.7007, 0.6043], ["Ca", 0.9408, 0.3629, 0.464], ["Hf", 0.5621, 0.8019, 0.3451], ["Ca", 0.2043, 0.457, 0.5625], ["Ca", 0.9657, 0.337, 0.7526], ["O", 0.6405, 0.6751, 0.8862], ["Ca", 0.2933, 0.6476, 0.2561], ["O", 0.7388, 0.6199, 0.4219], ["O", 0.3084, 0.3444, 0.8785], ["O", 0.639, 0.4068, 0.3366], ["Ca", 0.8534, 0.1225, 0.8528], ["Ca", 0.1155, 0.16, 0.2741], ["O", 0.2688, 0.8394, 0.2328], ["Ca", 0.965, 0.6513, 0.768], ["O", 0.4316, 0.9013, 0.8041], ["O", 0.9887, 0.3726, 0.6073], ["O", 0.4233, 0.5466, 0.5232], ["O", 0.3069, 0.9926, 0.6102], ["O", 0.4773, 0.1452, 0.4034], ["Ca", 0.6399, 0.34, 0.7543], ["O", 0.1144, 0.1625, 0.3627], ["O", 0.1825, 0.1277, 0.6972], ["Ca", 0.6288, 0.9965, 0.4538], ["O", 0.2152, 0.0057, 0.3114], ["O", 0.1323, 0.4619, 0.4101], ["Ca", 0.6667, 0.0714, 0.2587], ["Ca", 0.5361, 0.6032, 0.4463], ["O", 0.423, 0.5776, 0.8019], ["Ca", 0.2989, 0.6714, 0.7624], ["O", 0.0485, 0.9513, 0.2278], ["Ca", 0.5256, 0.1187, 0.5603], ["O", 0.1906, 0.456, 0.7021], ["O", 0.0585, 0.2254, 0.7985], ["Ca", 0.6627, 0.6777, 0.7688], ["O", 0.7466, 0.5352, 0.803], ["O", 0.6135, 0.6369, 0.6067], ["O", 0.2083, 0.4025, 0.2701], ["O", 0.5357, 0.6072, 0.3459], ["Ca", 0.1706, 0.7868, 0.5578], ["O", 0.9479, 0.6909, 0.3505], ["O", 0.4232, 0.2435, 0.5202], ["O", 0.9571, 0.3216, 0.894], ["O", 0.7392, 0.91, 0.7983], ["O", 0.6327, 0.0054, 0.894], ["Ca", 0.2724, 0.7004, 0.4376], ["Ca", 0.5063, 0.7828, 0.5533], ["Ca", 0.6327, 0.0072, 0.752], ["O", 0.0706, 0.8808, 0.7666], ["Hf", 0.6598, 0.2336, 0.3563], ["O", 0.062, 0.5624, 0.2714], ["Ca", 0.2922, 0.4735, 0.3505], ["Ca", 0.0835, 0.5656, 0.6585], ["Ca", 0.8549, 0.4236, 0.8581], ["O", 0.943, 0.026, 0.5942], ["Hf", 0.8794, 0.1055, 0.5314], ["O", 0.7298, 0.9028, 0.5194], ["Ca", 0.3104, 0.0236, 0.4664], ["Ca", 0.9736, 0.3438, 0.2466], ["O", 0.4327, 0.2178, 0.7983], ["O", 0.5846, 0.9779, 0.6102], ["O", 0.8559, 0.4468, 0.7013], ["O", 0.3871, 0.3783, 0.4135], ["O", 0.8263, 0.7866, 0.6989], ["O", 0.5088, 0.7801, 0.424], ["O", 0.6361, 0.0217, 0.3613], ["O", 0.3452, 0.7168, 0.3395], ["O", 0.6984, 0.5285, 0.521], ["Ca", 0.2957, 0.3171, 0.7706], ["O", 0.0938, 0.245, 0.5228], ["O", 0.7882, 0.8507, 0.3425], ["Ca", 0.3561, 0.9364, 0.346], ["Ca", 0.9614, 0.005, 0.7586], ["Ca", 0.4057, 0.2243, 0.6632], ["O", 0.3257, 0.3516, 0.6083], ["O", 0.7413, 0.2228, 0.8015], ["Ca", 0.0231, 0.7374, 0.2629], ["O", 0.6178, 0.3467, 0.6084], ["Ca", 0.0727, 0.8849, 0.6752], ["Ca", 0.3253, 0.0658, 0.2378], ["O", 0.4179, 0.9185, 0.5034], ["Ca", 0.5344, 0.1179, 0.851], ["Ca", 0.4181, 0.5552, 0.6689], ["O", 0.9597, 0.6814, 0.6074], ["O", 0.8429, 0.2837, 0.3221], ["Ca", 0.8435, 0.7841, 0.5558], ["Ca", 0.9913, 0.5067, 0.3512], ["Hf", 0.404, 0.8906, 0.6559], ["Ca", 0.0512, 0.9261, 0.3682], ["O", 0.221, 0.788, 0.7002], ["Ca", 0.1575, 0.4202, 0.8564], ["O", 0.5008, 0.7976, 0.6966], ["O", 0.8478, 0.1223, 0.6962], ["Ca", 0.6287, 0.4066, 0.2503], ["Ca", 0.7364, 0.9034, 0.6537], ["Ca", 0.5435, 0.7958, 0.851], ["O", 0.7728, 0.6421, 0.2651], ["O", 0.8878, 0.1312, 0.451], ["O", 0.5252, 0.4462, 0.7091], ["Ca", 0.1607, 0.2718, 0.4399], ["Hf", 0.7372, 0.6286, 0.3453], ["Hf", 0.5163, 0.4471, 0.5629], ["Ca", 0.0748, 0.2355, 0.6567], ["O", 0.888, 0.0975, 0.2642], ["O", 0.3783, 0.2944, 0.257], ["O", 0.0702, 0.5388, 0.8034], ["O", 0.6349, 0.3285, 0.8965], ["O", 0.5169, 0.1389, 0.2943], ["Ca", 0.3773, 0.2393, 0.3472], ["Ca", 0.7904, 0.8588, 0.2511], ["Ca", 0.59, 0.3705, 0.4493], ["Ca", 0.1875, 0.1181, 0.5616], ["O", 0.191, 0.8462, 0.4125], ["O", 0.046, 0.5858, 0.5014], ["H", 0.7368, 0.29, 0.1852], ["H", 0.3374, 0.3572, 0.2539], ["H", 0.0271, 0.9495, 0.1922], ["H", 0.2753, 0.827, 0.1966], ["H", 0.2667, 0.2553, 0.8957], ["H", 0.6472, 0.0153, 0.9302], ["H", 0.6338, 0.3198, 0.9329], ["H", 0.7354, 0.7213, 0.8986]]}, "structure_after_r2scan": {"lattice_angstrom": [[10.97, 0.0, 0.0], [-5.485, 9.5, 0.0], [0.0, 0.0, 26.205]], "sites_fractional": [["W", 0.2667, 0.6621, 0.0596], ["S", 0.9333, 0.3288, 0.9986], ["S", 0.9367, 0.3298, 0.12], ["W", 0.4328, 0.9945, 0.0591], ["S", 0.0998, 0.6617, 0.9994], ["S", 0.0996, 0.6623, 0.1193], ["W", 0.2677, 0.1637, 0.0588], ["S", 0.9332, 0.8294, 0.9994], ["S", 0.9329, 0.8283, 0.119], ["W", 0.434, 0.4966, 0.0596], ["S", 0.0999, 0.1629, 0.999], ["S", 0.1017, 0.1644, 0.119], ["W", 0.6005, 0.8288, 0.0596], ["S", 0.2673, 0.4967, 0.9991], ["S", 0.2667, 0.496, 0.1195], ["W", 0.6001, 0.3295, 0.0595], ["S", 0.267, 0.996, 0.9989], ["S", 0.2675, 0.9975, 0.1187], ["W", 0.7664, 0.6628, 0.0595], ["S", 0.4337, 0.3309, 0.9995], ["S", 0.4337, 0.3294, 0.1194], ["W", 0.9345, 0.9965, 0.0596], ["S", 0.6003, 0.6628, 0.9997], ["S", 0.6005, 0.6628, 0.12], ["W", 0.7699, 0.1643, 0.06], ["S", 0.4331, 0.8273, 0.9995], ["S", 0.4341, 0.8287, 0.1193], ["W", 0.934, 0.4939, 0.0596], ["S", 0.6015, 0.1626, 0.0004], ["S", 0.5984, 0.1605, 0.1189], ["W", 0.1001, 0.8294, 0.0592], ["S", 0.7682, 0.4966, 0.9997], ["S", 0.7668, 0.4963, 0.1193], ["W", 0.0997, 0.33, 0.0589], ["S", 0.7684, 0.9966, 0.9999], ["S", 0.7678, 0.9959, 0.1199], ["O", 0.7897, 0.3764, 0.4201], ["Ca", 0.7304, 0.2295, 0.6481], ["O", 0.4592, 0.0756, 0.7011], ["Ca", 0.8256, 0.4598, 0.5599], ["O", 0.5936, 0.8605, 0.2668], ["O", 0.7592, 0.3059, 0.2196], ["Ca", 0.2635, 0.9897, 0.7653], ["O", 0.7337, 0.1948, 0.536], ["Ca", 0.9667, 0.697, 0.4508], ["Ca", 0.8912, 0.1162, 0.3648], ["O", 0.0577, 0.8974, 0.5095], ["Ca", 0.6998, 0.5587, 0.6595], ["Ca", 0.4798, 0.4305, 0.8579], ["O", 0.2695, 0.6941, 0.6087], ["Ca", 0.9508, 0.3605, 0.4634], ["Hf", 0.5702, 0.8164, 0.343], ["Ca", 0.1615, 0.4633, 0.5622], ["Ca", 0.9265, 0.3302, 0.7533], ["O", 0.5975, 0.6615, 0.8818], ["Ca", 0.301, 0.6606, 0.255], ["O", 0.7503, 0.6429, 0.4238], ["O", 0.2664, 0.3419, 0.8978], ["O", 0.6501, 0.4217, 0.342], ["Ca", 0.8134, 0.1166, 0.8533], ["Ca", 0.1304, 0.1751, 0.2811], ["O", 0.2816, 0.8516, 0.2263], ["Ca", 0.9226, 0.6466, 0.7675], ["O", 0.3935, 0.8971, 0.8061], ["O", 0.9519, 0.3705, 0.6099], ["O", 0.3794, 0.5381, 0.5175], ["O", 0.2761, 0.9887, 0.6115], ["O", 0.4876, 0.1524, 0.4091], ["Ca", 0.5978, 0.3328, 0.7547], ["O", 0.1363, 0.1786, 0.3727], ["O", 0.146, 0.1242, 0.6978], ["Ca", 0.6028, 0.0034, 0.4527], ["O", 0.2224, 0.0112, 0.3144], ["O", 0.1446, 0.4768, 0.413], ["Ca", 0.6857, 0.0943, 0.2649], ["Ca", 0.5668, 0.6483, 0.4571], ["O", 0.3675, 0.5588, 0.8063], ["Ca", 0.2569, 0.6648, 0.7646], ["O", 0.0726, 0.976, 0.2272], ["Ca", 0.4945, 0.1108, 0.5623], ["O", 0.1521, 0.4453, 0.7048], ["O", 0.0209, 0.2209, 0.8015], ["Ca", 0.6206, 0.6677, 0.7701], ["O", 0.706, 0.5274, 0.8037], ["O", 0.5656, 0.6302, 0.6057], ["O", 0.2167, 0.4156, 0.2737], ["O", 0.5501, 0.6266, 0.3386], ["Ca", 0.1441, 0.7828, 0.5606], ["O", 0.9565, 0.7029, 0.3525], ["O", 0.3701, 0.2426, 0.5164], ["O", 0.9176, 0.3181, 0.8973], ["O", 0.6999, 0.9044, 0.8005], ["O", 0.5948, 0.9989, 0.8965], ["Ca", 0.2745, 0.7025, 0.4467], ["Ca", 0.4769, 0.7792, 0.5577], ["Ca", 0.5944, 0.0014, 0.7531], ["O", 0.0319, 0.8769, 0.7674], ["Hf", 0.6733, 0.2497, 0.3612], ["O", 0.0713, 0.5791, 0.2716], ["Ca", 0.3108, 0.4968, 0.3536], ["Ca", 0.0435, 0.5609, 0.661], ["Ca", 0.8125, 0.4188, 0.8569], ["O", 0.9123, 0.0177, 0.5925], ["Hf", 0.8439, 0.094, 0.5293], ["O", 0.6949, 0.8855, 0.5184], ["Ca", 0.2948, 0.0238, 0.4683], ["Ca", 0.987, 0.3569, 0.2518], ["O", 0.391, 0.2179, 0.8016], ["O", 0.5504, 0.9733, 0.6139], ["O", 0.8138, 0.4394, 0.7019], ["O", 0.4218, 0.4174, 0.4127], ["O", 0.7871, 0.7761, 0.6999], ["O", 0.5032, 0.7884, 0.4206], ["O", 0.6419, 0.0353, 0.3601], ["O", 0.3574, 0.7345, 0.3341], ["O", 0.6603, 0.5317, 0.5211], ["Ca", 0.2537, 0.3179, 0.7622], ["O", 0.0563, 0.2473, 0.521], ["O", 0.8041, 0.8688, 0.3442], ["Ca", 0.366, 0.9456, 0.3516], ["Ca", 0.9228, 0.0002, 0.7596], ["Ca", 0.3679, 0.2181, 0.6614], ["O", 0.2859, 0.3478, 0.6074], ["O", 0.7023, 0.2159, 0.8034], ["Ca", 0.0363, 0.7568, 0.2665], ["O", 0.5723, 0.3393, 0.6052], ["Ca", 0.0347, 0.8802, 0.6759], ["Ca", 0.3373, 0.0759, 0.2425], ["O", 0.3923, 0.9097, 0.507], ["Ca", 0.4935, 0.1109, 0.8517], ["Ca", 0.3783, 0.5542, 0.6668], ["O", 0.9245, 0.6734, 0.6074], ["O", 0.8536, 0.298, 0.3258], ["Ca", 0.8199, 0.7792, 0.5541], ["Ca", 0.0081, 0.5253, 0.3526], ["Hf", 0.368, 0.886, 0.6589], ["Ca", 0.0589, 0.9368, 0.3731], ["O", 0.1821, 0.7835, 0.7017], ["Ca", 0.1241, 0.4113, 0.857], ["O", 0.4633, 0.7922, 0.7001], ["O", 0.8139, 0.1153, 0.6976], ["Ca", 0.6421, 0.4133, 0.2562], ["Ca", 0.7016, 0.8969, 0.6547], ["Ca", 0.5044, 0.7906, 0.8526], ["O", 0.7863, 0.6555, 0.2666], ["O", 0.8449, 0.1179, 0.4516], ["O", 0.4831, 0.4409, 0.7095], ["Ca", 0.2242, 0.3208, 0.4538], ["Hf", 0.7463, 0.6446, 0.3467], ["Hf", 0.4721, 0.4398, 0.5611], ["Ca", 0.0398, 0.232, 0.655], ["O", 0.9065, 0.1151, 0.2676], ["O", 0.3895, 0.3057, 0.2595], ["O", 0.0263, 0.53, 0.8041], ["O", 0.5912, 0.3206, 0.8965], ["O", 0.5315, 0.1633, 0.2973], ["Ca", 0.3888, 0.2528, 0.3515], ["Ca", 0.8064, 0.877, 0.2543], ["Ca", 0.5996, 0.3958, 0.4474], ["Ca", 0.1491, 0.1116, 0.5601], ["O", 0.1944, 0.8454, 0.415], ["O", 0.0378, 0.5752, 0.5079], ["H", 0.7715, 0.3224, 0.1836], ["H", 0.3521, 0.371, 0.256], ["H", 0.0502, 0.988, 0.1927], ["H", 0.2632, 0.8332, 0.1903], ["H", 0.2174, 0.2409, 0.9007], ["H", 0.6197, 0.0311, 0.931], ["H", 0.5984, 0.3157, 0.9328], ["H", 0.6968, 0.7031, 0.8878]]}, "definitions": "The barrier for holes is the channel's valence edge less the insulator's, and that for electrons is the insulator's conduction edge less the channel's. By our own rule, the glass's valence edge passes over one filled level for every 20 anions, which in oxides usually puts it 0.2 to 0.7 eV under the highest, and with nitrogen can put it further. Its conduction edge passes over up to as many empty levels that are spread over fewer than ten atoms.", "notes_on_the_results": {"caveats": ["Half or more of this design's stacks partly crystallised, so its mean barriers aren't those of a wholly amorphous insulator."]}, "run_times": ["r²SCAN and HSE06 on the channel in our DFT code, 2 runs (3 to 12 atoms): 22 to 28 s each on 16 vCPUs (AMD EPYC, Intel Xeon).", "melt, quench and vibrations of the glass with PET-MAD, 6 runs (109 atoms): 2,020 to 2,781 s each on 4 vCPUs (AMD EPYC).", "r²SCAN relaxation of the glass in our DFT code, 6 runs (109 atoms): 121 to 894 s each on 16 vCPUs (AMD EPYC).", "levels of the glass in our DFT code, once with HSE06 and twice with dielectric-dependent PBE0, 6 runs (109 atoms): 330 to 530 s each on 16 vCPUs (AMD EPYC).", "melt and quench of the film with PET-MAD, 16 runs (134 atoms): 1,452 to 2,256 s each on 4 vCPUs (AMD EPYC, Intel Xeon).", "relaxation of the sheet on the film with PET-MAD and D3, 16 runs (170 atoms): 357 to 1,421 s each on 4 vCPUs (AMD EPYC, Intel Xeon).", "r²SCAN+rVV10 relaxation of the stack in our DFT code, 16 runs (170 atoms): 91 to 228 s each on 16 vCPUs (AMD EPYC, Intel Xeon)."]}